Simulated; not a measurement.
{"material": "amorphous B₆₇Si₂₄N₉ at 2.292 g/cm³", "nominal_atomic_percent": {"B": 67.0, "N": 9.0, "Si": 24.0}, "how_its_cells_were_made": "Learned potentials (NEPs) cooled 6 melts of about 100 atoms (starting temperature 2700 to 3300 K) at 5.9 to 27 K/ps, at the stated density. Of several coolings of each, the amorphous one of lowest energy was annealed by the learned potential PET-MAD. The amorphous ones were 6 from NEP89. VASP, in r²SCAN+rVV10 without spin, then relaxed each glass's atoms at 0 K. Springs hindered gas molecules from forming while it was hot, and where there is Si they also hinder any O from bonding to C or H. The density is an input. So fast a quench leaves far more dangling bonds than a real film has, and the composition may really crystallise or unmix.", "cell": "Number 3 of 6. One cell's values scatter about the glass's.", "atoms_in_the_cell": {"B": 67, "N": 9, "Si": 24}, "structure": {"method": "A learned potential's quench, last relaxed in r²SCAN+rVV10 by our DFT code.", "cubic_cell_side_angstrom": 10.337, "positions_angstrom": {"B": [[0.19, 3.23, 7.83], [4.54, 8.6, 3.15], [2.39, 4.47, 6.31], [5.13, 6.08, 6.35], [9.8, 5.97, 6.81], [1.56, 7.56, 3.99], [3.52, 1.0, 3.01], [5.93, 7.63, 5.88], [4.39, 10.1, 3.95], [1.94, 6.9, 1.04], [4.18, 8.97, 1.4], [3.53, 3.86, 7.68], [5.49, 9.72, 0.3], [0.77, 4.82, 7.05], [3.52, 5.86, 5.8], [1.08, 7.83, 2.24], [6.43, 9.31, 5.72], [0.84, 9.1, 4.92], [8.19, 5.89, 0.43], [0.95, 3.21, 6.23], [3.58, 2.38, 4.05], [1.4, 1.89, 7.38], [5.03, 1.44, 3.82], [0.16, 6.65, 3.21], [2.92, 4.97, 4.58], [1.71, 9.14, 3.21], [2.09, 2.04, 3.36], [3.6, 0.28, 1.41], [5.27, 5.52, 9.3], [7.16, 9.29, 0.54], [6.24, 4.79, 6.66], [4.91, 8.8, 4.97], [4.53, 8.42, 10.0], [8.86, 7.42, 3.67], [4.31, 1.64, 0.59], [4.86, 4.94, 7.77], [0.49, 10.25, 3.67], [9.67, 8.0, 2.34], [5.73, 3.06, 1.95], [1.71, 3.37, 2.08], [2.87, 2.32, 8.34], [8.21, 1.65, 6.86], [2.66, 3.86, 9.23], [3.21, 9.66, 2.76], [9.47, 9.09, 3.94], [8.91, 3.02, 10.02], [3.01, 6.83, 4.51], [8.03, 5.41, 6.98], [5.15, 0.17, 5.37], [5.25, 0.9, 9.7], [0.07, 0.17, 0.66], [1.31, 2.72, 9.03], [1.13, 4.44, 8.75], [6.77, 6.06, 5.71], [3.6, 1.12, 9.3], [0.42, 5.99, 8.42], [4.82, 9.76, 8.91], [4.63, 6.74, 10.11], [9.55, 1.8, 0.72], [3.38, 7.57, 0.57], [7.52, 5.08, 1.93], [0.31, 9.5, 2.11], [4.07, 7.56, 6.05], [2.74, 2.75, 6.57], [3.77, 6.03, 1.17], [5.4, 3.36, 7.2], [2.65, 3.68, 3.59]], "N": [[7.61, 3.23, 9.27], [4.54, 2.96, 1.12], [0.7, 1.42, 3.7], [8.94, 2.8, 3.65], [6.09, 2.15, 3.03], [7.24, 0.98, 7.63], [2.88, 0.93, 0.26], [6.69, 4.03, 1.47], [8.97, 1.06, 5.8]], "Si": [[8.4, 0.27, 1.29], [7.7, 1.6, 3.22], [8.53, 6.45, 8.66], [3.29, 4.13, 0.79], [3.19, 8.66, 7.74], [10.19, 2.57, 2.45], [0.16, 9.46, 9.17], [1.25, 10.12, 7.03], [6.54, 9.7, 7.7], [7.19, 6.21, 3.66], [10.0, 2.23, 4.97], [4.9, 6.72, 2.8], [8.23, 8.76, 9.07], [8.53, 3.53, 7.59], [4.53, 2.01, 5.9], [6.81, 4.63, 10.15], [9.87, 4.85, 10.29], [8.1, 7.71, 1.18], [1.54, 7.51, 9.28], [10.17, 7.26, 5.23], [8.04, 10.2, 4.8], [6.31, 2.11, 8.57], [1.35, 1.85, 0.46], [0.85, 5.3, 1.81]]}}, "density": {"method": "It's an input.", "g_per_cm3": 2.29}, "pressure": {"method": "The static pressure at that density, in r²SCAN+rVV10 by our DFT code.", "known_error": "It was within 1.5 GPa of VASP's in 19 films. It depends on the quench, and isn't a prediction of a deposited film's stress.", "gpa": -5.0}, "thermal_conductivity": {"method": "Calculated by the harmonic theory of Allen and Feldman, in r²SCAN+rVV10 without spin, by our plane-wave PAW DFT code. That relaxed the cell's atoms again at its volume, to 0.003 eV/Å, and found its force constants by perturbation theory, at 500 eV and the k-point (¼, ¼, ¼). They were interpolated to 4×4×4 wavevectors. The long-ranged forces of the Born charges are left out in this cell, where the filled and empty levels at that k-point, which may be a defect's, lie within 0.5 eV, and the levels there are smeared by 0.05 eV. A mode's diffusivity sums its couplings to the others by the heat flux, and we gave that sum's delta function a Gaussian's standard deviation of 1.7 meV, which is four spacings of the lower half of the modes. The modes have Bose–Einstein statistics, and the structure is frozen at every temperature. Anharmonicity, the long free paths of sound waves, any electrons' heat and a film's interfaces are left out.", "known_error": "It failed its check, and can read far too low. For 17 films of silicon nitride, silicon and carbon at room temperature, it gave a median 0.7 of the measured value, and 0.4 to 1.0 for eight in ten. It told them apart no better than one constant does. Hydrogenated silicon came out at a third of the measured value, and a bulk diamond-like carbon at under a tenth. Three carbon films read 0.8 to 1.5 at room temperature, and 0.4 to 0.9 at 100 K.", "cautions": ["Some of these results are doubtful; see the notes after them."], "at_300_k_w_per_m_k": 1.0, "along_x_y_and_z_at_300_k_w_per_m_k": [0.935, 1.13, 0.944], "by_temperature_w_per_m_k": {"100 K": 0.414, "150 K": 0.642, "200 K": 0.806, "250 K": 0.921, "300 K": 1.0, "400 K": 1.1, "500 K": 1.16, "600 K": 1.19}, "notes_on_the_results": {"cautions": ["In this cell, halving or doubling the Gaussian changes the value at 100 K by 14%."]}}, "run_times": ["r²SCAN+rVV10 relaxation, perturbation theory and Allen–Feldman sums in our DFT code (100 atoms): 457 s on 16 vCPUs (Intel Xeon)."]}